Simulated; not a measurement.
{"formula": "ZrNiAl3", "space_group": "Pnma", "property": "orbital make-up of the electronic states", "method": {"name": "r²SCAN, with Löwdin's projections of the states", "program": "our DFT code", "known_error": "In our tests on 61 crystals, our DFT code and VASP agreed within 0.05 eV on a centre and 1 point on a share nine times in ten, but another choice of orbitals often changes a share by 10 to 60% of itself, and typically moves a centre by 0.1 eV, or by 0.3 for an early metal's d and 0.7 for a metal's p."}, "notes": ["Our DFT code projects the states on free atoms' orbitals, made orthogonal by Löwdin's method, and our own script averages over energy, so counts and shares are approximate.", "A shell's centre is the mean energy of the middle 80% of its filled states, over all its element's atoms, and its marks are the means around their 10% and 90% points. Its count includes its share of the bonds, so a formally empty shell has one too.", "Energies are from the Fermi level, and states are counted down to −12 eV, or −17 for Zr 4d and Al 3p. A shell may have gaps between its marks, so its centre is a mean and needn't be a level. Weight in a distant band can pull a mark far out, and the centre too.", "Densities of states are of both spins, and are converged to about 5%, except beside narrow peaks and in dips. Those at the Fermi level are averaged over about 0.1 eV, so beside a steep edge they take in its tail.", "The rest of the states lies in shells that aren't named, such as most elements' outer s, or in no orbital, as between the atoms. Most metals' empty p shells aren't projected on, so their neighbours' counts and shares take in part of that weight."], "structure": {"cell": {"a": 7.91, "b": 3.93, "c": 10.195}, "sites": [["Zr", "4c", 0.1845, 0.25, 0.0122], ["Ni", "4c", 0.1018, 0.25, 0.3528], ["Al", "4c", 0.0586, 0.25, 0.5817], ["Al", "4c", 0.3586, 0.25, 0.7166], ["Al", "4c", 0.3859, 0.25, 0.2993]], "relaxed_in": "r²SCAN", "starting_structure": "a calculated one from the Alexandria database"}, "values": {"filled_shells": {"Zr 4d": {"electrons_per_atom": 3.2, "centre_eV": -1.86, "lower_mark_eV": -5.0, "upper_mark_eV": -0.3}, "Ni 3d": {"electrons_per_atom": 8.9, "centre_eV": -2.64, "lower_mark_eV": -3.9, "upper_mark_eV": -1.4}, "Al 3p": {"electrons_per_atom": 2.3, "centre_eV": -3.56, "lower_mark_eV": -7.6, "upper_mark_eV": -0.9}}, "states_at_the_fermi_level_per_eV_per_atom": 0.41, "mean_states_per_eV_per_atom_in_ranges_from_the_fermi_level": {"−1.5 to 0 eV": 0.56, "−0.3 to 0 eV": 0.42, "0 to 0.3 eV": 0.35, "0 to 1.5 eV": 0.34}, "shares_at_the_fermi_level_percent": {"Zr 4d": 52, "Al 3p": 25, "Ni 3d": 12, "the rest": 11}, "states_at_the_fermi_level_per_eV_per_atom_of_its_element": {"Zr 4d": 1.08, "Ni 3d": 0.25, "Al 3p": 0.17}}, "ground_state": {"method": "r²SCAN", "program": "our DFT code", "energy_above_hull_meV_per_atom": 44, "magnetic_order": "none"}, "notes_on_the_results": {"notes": ["Within 1.5 eV of the Fermi level the density of states, per eV and atom and averaged over about 0.1 eV, is highest (0.89) at −1.45 eV. Within 1.5 eV of the Fermi level it is lowest (0.21) at +0.65 eV."]}, "run_times": {"this_property": ["Our DFT code, r²SCAN single point with density of states (20 atoms, 180 k-points, 1,071-point k-mesh for the density of states): 42 s on 16 vCPUs (AMD EPYC)."]}}